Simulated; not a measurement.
{"formula": "LuAuIn", "space_group": "P-62m", "property": "optical response and colour of a metal", "method": {"name": "r²SCAN", "program": "dft", "known_error": "In our tests on 21 metals, its reflectance near 633 nm missed the measured one by 4 percentage points in the median, but by 19 to 28 in copper, TiN and AuAl₂, and in an earlier test by 38 in VN."}, "notes": ["The spectrum is that of independent particles, without local fields or spin–orbit coupling. The free electrons' damping isn't calculated, but taken as 0.1 eV. The transitions between bands are smeared by 0.1 eV, and their lifetimes, which would smooth peaks and dips, are left out.", "A reflectance is a flat surface's at normal incidence, and the colour is that of its mirror reflection in daylight. They and ε are means over polarisations. The film is free-standing and has that mean ε, and the sunlight is AM1.5G. The sphere is far smaller than the wavelength, and a value for a range is a mean over photon energy. The dip is the lowest clear local minimum from 390 to 750 nm, and its place is only rough.", "r²SCAN puts the filled d bands of Au too high, so any transitions from them begin too low, in a true metal by some tenths of an eV.", "The lowest plasmon is taken as the first energy at which ε₁ rises through zero with an ε₂ under 2, or under 5 if that zero is sharp. The strongest peak of energy loss can lie far higher. Over 8 eV ε₁ often grazes zero, so the plasmon can be many eV wide, and another zero could have counted. Its energy hasn't been tested against measurement."], "structure": {"cell": {"a": 7.67, "c": 3.847}, "sites": [["Lu", "3f", 0.4015, 0, 0], ["Au", "1a", 0, 0, 0], ["Au", "2d", "1/3", "2/3", 0.5], ["In", "3g", 0.735, 0, 0.5]], "relaxed_in": "r²SCAN", "starting_structure": "a calculated one from the Materials Project"}, "values": {"unscreened_plasma_energy_of_free_electrons_eV": 3.73, "least_unscreened_plasma_energy_over_polarisations_eV": 1.99, "polarisation_of_plasmon_and_onset": "along c", "lowest_plasmon_eV": 12.82, "interband_onset_eV": null, "reflectance_percent": {"450 nm": 48, "550 nm": 59, "633 nm": 61, "650 nm": 62}, "permittivity_at_633_nm": {"ε1": -3.6, "ε2": 20}, "dip_in_reflectance": {"wavelength_nm": 430, "reflectance_percent": 46}, "interband_ε2": {"0.5 eV": 13, "0.75 eV": 9.5, "1 eV": 28, "1.25 eV": 37, "1.5 eV": 43, "2 eV": 19, "3 eV": 17, "5 eV": 5.3}, "plasmonic_quality_−ε1/ε2_at_633_nm": 0.18, "colour_CIELAB": {"L*": 80, "a*": -2, "b*": 10, "C*": 10}, "sunlight_absorbed_by_an_opaque_piece_percent": 41, "daylight_through_a_10_nm_film_percent": 23, "width_of_hyperbolic_range_eV": 0.26, "absorption_of_a_small_sphere_in_water_um2_per_um3": {"400 to 700 nm": 15, "700 to 1350 nm": 3.2}, "mean_interband_ε2_from_800_to_2500_nm": 26}, "ground_state": {"method": "r²SCAN", "program": "dft", "energy_above_hull_meV_per_atom": 0, "magnetic_order": "none"}, "notes_on_the_results": {"notes": ["The free electrons' plasma energy is 3.73 eV (2.0 across c and 5.8 along c). The plasmon is given for light polarised along c, where the crystal conducts best. That polarisation's ε₁ first rises through zero at 0.88 eV, but with an ε₂ of 16 that is too damped to count as a plasmon. The lowest zero that is sharp, or has little loss, is the plasmon at 12.82 eV.", "Up to 8 eV, the mean ε₂ of the transitions between bands has local peaks of 44 at 1.4 eV and 18 at 3.1 eV. For light polarised along c, the ε₂ of the transitions between bands is already over 1 at 0.3 eV, the lowest energy that is looked at, so no onset is given. A clear window, in which it stays under 1 just above the plasmon, is looked for only where the plasmon lies under 5 eV.", "At 633 nm, by axis, ε is 0.66 + 24i across c and −12 + 13i along c. Depending on the polarisation, it reflects 56% across c and 70% along c, a contrast of 14 points.", "Between 0.5 and 5 eV, a small sphere of it in water absorbs with its most prominent peak at 2.48 eV, where its cross-section for each volume is 21 μm² per μm³ and ε is −1.1 + 8.0i for the polarisation that absorbs most. By 5 eV that cross-section has risen further, to 90. The sphere's plasmon needs ε₁ near −3.5 and a small ε₂.", "From 0.55 eV to 0.81 eV the crystal is hyperbolic: ε₁ is negative for one polarisation and positive for another, and in both larger in size than ε₂. The loss matters least at 0.74 eV, where ε is 31 + 13i across c and −28 + 12i along c. Its lower end is set by the positive ε₁, and just beyond it ε is 17 + 17i across c. Its upper end is set by the negative ε₁, and just beyond it ε is −12 + 12i along c."]}, "run_times": {"this_property": ["r²SCAN single point with independent-particle optics (9 atoms, 396 k-points, 71 empty bands): 80 min on 4 vCPUs (AMD EPYC)."]}}